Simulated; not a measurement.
{"formula": "Y2CoMnO6", "space_group": "P2_1/c", "property": "pair of antisites", "of": {"defect": "Co and Mn on each other's sites", "charge": 0}, "method": {"name": "r²SCAN+U (U = 2.3 eV on Co and 1.7 eV on Mn) supercell, relaxed in a fixed cell", "program": "dft", "known_error": "It wasn't checked against measurement; in our tests larger cells changed it by up to 0.52 eV, and may change it by more where the two atoms aren't neighbours or leave their sites."}, "notes": ["Two nearby atoms of unlike elements, from among Co, Mn and Y, were exchanged in a ferromagnetic supercell of 80 atoms that repeats every 10.5 Å, and all atoms were relaxed in the fixed cell.", "Only the neutral defect was calculated, though in a crystal with a gap a charged one may cost less.", "The remaining notes are on the crystal's structure and ground state.", "In our tests on oxides, the gap in r²SCAN with a U missed measured ones by 0.5 eV on average, and was about as often too wide as too narrow.", "r²SCAN+U can choose the wrong magnetic order, or give one to a crystal that really has none."], "caution": "Some of these results are doubtful; see the notes after them.", "structure": {"cell": {"a": 5.243, "b": 5.578, "c": 9.137, "beta": 124.7}, "sites": [["Y", "4e", 0.2294, 0.0718, 0.749], ["Co", "2a", 0, 0, 0], ["Mn", "2d", 0.5, 0, 0.5], ["O", "4e", 0.1517, 0.186, 0.4481], ["O", "4e", 0.2616, 0.7095, 0.4417], ["O", "4e", 0.3679, 0.0377, 0.2592]], "relaxed_in": "r²SCAN+U (U = 2.3 eV on Co and 1.7 eV on Mn)", "starting_structure": "a calculated one from the Materials Project"}, "values": {"energy_to_exchange_two_nearby_atoms_eV": 1.16}, "ground_state": {"method": "r²SCAN+U", "program": "dft", "energy_above_hull_meV_per_atom": 0, "magnetic_order": "ferromagnetic"}, "notes_on_the_results": {"notes": ["The cheapest pair is Co–Mn (3.76 Å), whose exchange takes 1.16 eV.", "The mean distance to the atoms that were nearest to each site goes from 2.07 to 2.01 Å with Mn on Co's site (6 O, which end at 1.86 to 2.11 Å) and from 1.91 to 1.98 Å with Co on Mn's site (6 O, which end at 1.93 to 2.09 Å).", "The exchanged atoms' moments: Mn +3.3 μB, against +2.7 on its own site; Co +2.0 μB, against +2.5 on its own site. Each is counted in a sphere whose size follows the atom's shortest bond, so part of a change can come from that. The crystal's gap in r²SCAN+U is 1.85 eV, and the swap leaves 2.0 electrons in it, about 0.3 eV above the valence band, and 2.0 empty states in it, about 1.4 eV above the valence band (from 1.1 to 1.5 eV in this cell).", "With a U, electrons can settle in several states. Those beside the swap weren't fully searched, and no start moved an electron between atoms, so a lower state may have been missed.", "A learned potential (PET-OMat) gave DFT its first guesses, and found no other low minimum by pushing the atoms around this pair, leaving aside any in which it goes back. Also relaxed: Co–Mn (3.83 Å), 0.03 eV higher. Further pairs were relaxed only with that potential, which puts Co–Y (3.04 Å), Co–Y (3.16 Å), Co–Y (3.35 Å) and 3 more higher, though it can misrank them."]}, "run_times": {"this_property": ["The learned potential PET-OMat, relaxations of a supercell with an antisite pair (80 atoms, 8 defect positions): 36 s on 16 vCPUs (Intel Xeon).", "r²SCAN+U relaxation in a fixed cell, 3 runs (80 atoms, 6 k-points, spin-polarised): from 35 s (4 steps) to 1.9 min (8 steps) on 16 vCPUs, summing to 3.5 min.", "r²SCAN+U single point, 7 runs (spin-polarised): from 7 s (20 atoms, 96 k-points) to 4.1 min (80 atoms, 24 k-points) on 16 vCPUs, summing to 13 min.", "r²SCAN+U single point (20 atoms, 24 k-points, spin-polarised): 52 s on 4 vCPUs (Intel Xeon).", "Together these used 4.5 vCPU-hours.", "Its runs, timed or not, include those on the perfect crystal."]}}